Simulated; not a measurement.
{"formula": "AlN", "space_group": "P6_3mc", "property": "effective masses", "method": {"name": "r²SCAN without spin–orbit coupling or phonons, as the bare bands' conductivity masses, averaged over each edge's carriers at 300 K", "program": "The DFT code and BoltzTraP2 26.3.1", "known_error": "In our tests against HSE06 with spin–orbit coupling, r²SCAN's mean masses were 8% off for the electrons of 12 semiconductors and 13% off for the holes of nine, which were mostly too light."}, "notes": ["A carrier's mass is the harmonic mean over directions.", "The distance to the next band is the least at one k-point, among the states within 0.1 eV of the edge.", "The remaining notes are on the crystal's structure and ground state.", "A crystal with this formula and space group has been made, but this one began from another, predicted structure, and needn't have the same arrangement of atoms.", "The gap in r²SCAN is typically 20 to 30% too narrow, by our tests."], "structure": {"cell": {"a": 3.097, "c": 10.034}, "sites": [["Al", "2a", 0, 0, 0], ["Al", "2b", "1/3", "2/3", 0.2489], ["N", "2a", 0, 0, 0.3105], ["N", "2b", "1/3", "2/3", 0.0605]], "relaxed_in": "r²SCAN", "starting_structure": "a calculated one from the Open Quantum Materials Database"}, "values": {"electron_mass_mₑ": 0.46, "electron_masses_by_direction_mₑ": {"in the ab plane": 0.46, "along c": 0.45}, "electron_density_of_states_mass_mₑ": 0.94, "effective_density_of_conduction_states_at_300_K_per_cm3": 2.3e+19, "conduction_bottom_at": "M", "distance_to_the_next_conduction_band_eV": 0.61, "hole_mass_mₑ": 1.4, "hole_masses_by_direction_mₑ": {"in the ab plane": 4.2, "along c": 0.63}, "hole_density_of_states_mass_mₑ": 2.3, "effective_density_of_valence_states_at_300_K_per_cm3": 8.5e+19, "valence_top_at": "Γ", "distance_to_the_next_valence_band_eV": 0.01}, "ground_state": {"method": "r²SCAN", "program": "dft", "energy_above_hull_meV_per_atom": 13, "magnetic_order": "none"}, "notes_on_the_results": {"notes": ["The remaining notes are on the crystal's structure and ground state.", "The crystal lies 13 meV per atom above another structure of this formula, a measured one (COD 9008860) in space group P6_3mc too but with its atoms arranged differently."]}, "run_times": {"this_property": ["r²SCAN single point with band energies, 6 runs (8 atoms, 192 k-points): from 4 s (bands at 16 k-points) to 8 s (bands at 320 k-points) on 4 vCPUs (AMD EPYC), summing to 41 s.", "BoltzTraP2, band interpolation and Boltzmann transport (8 atoms, 8 bands, 422 irreducible k-points): 45 s on 4 vCPUs (AMD EPYC).", "Together these used 5.7 vCPU-minutes."]}}